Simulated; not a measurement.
{"formula": "NiCuBi", "space_group": "P4/nmm", "property": "band gap", "method": {"name": "HSE06, without phonons or spin–orbit coupling", "program": "dft", "known_error": "In our tests HSE06 closed several narrow gaps, of up to 0.3 eV, and an optical one of 0.75 eV. A zero can also be false where the real crystal has a lower symmetry."}, "values": {"band_gap_eV": 0.0, "band_gap_with_spin_orbit_eV": null}, "structure": {"origin_choice": 2, "cell": {"a": 4.044, "c": 6.129}, "sites": [["Ni", "2a", 0.75, 0.25, 0], ["Cu", "2c", 0.25, 0.25, 0.2401], ["Bi", "2c", 0.25, 0.25, 0.7047]], "relaxed_in": "r²SCAN", "starting_structure": "a calculated one from the Alexandria database"}, "ground_state": {"method": "r²SCAN", "program": "dft", "energy_above_hull_meV_per_atom": 100, "band_gap_eV": 0.0, "band_gap_with_spin_orbit_eV": 0.0, "magnetic_order": "none"}, "notes_on_the_results": {"notes": ["HSE06 with spin–orbit coupling wasn't run, since so plain a metal would have no gap with it either."]}, "run_times": {"this_property": ["HSE06 single point with band energies (6 atoms, 245 k-points, bands at 9 k-points): 22 s on 16 vCPUs (Intel Xeon)."]}}